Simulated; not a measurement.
{"formula": "K2NiS2", "space_group": "Immm", "property": "refractive index and optical absorption", "method": {"name": "r²SCAN by independent particles, moved to HSE06's gap, without excitons, local fields, phonons or spin–orbit coupling", "program": "dft"}, "notes": ["The onsets share the error of HSE06's gap. In our tests on eight compounds of Cr, Fe, Co or Ni without moments, HSE06's gap was always wider than the measured one, by 0.5 to 2.3 eV, about as much as it lay above plain r²SCAN's.", "Coordinates of k are in the reciprocal axes of the conventional cell."], "caution": "Some of these results are doubtful; see the notes after them.", "structure": {"cell": {"a": 3.411, "b": 7.076, "c": 9.379}, "sites": [["K", "4i", 0, 0, 0.3098], ["Ni", "2b", 0, 0.5, 0.5], ["S", "4g", 0, 0.2054, 0]], "relaxed_in": "r²SCAN", "starting_structure": "a calculated one from the Alexandria database"}, "values": {"refractive_index_at_long_wavelengths": 2.12, "electronic_permittivity": 4.49, "refractive_index_at_589_nm": 2.22, "refractive_index_at_589_nm_by_polarisation": {"along a": 2.53, "along b": 2.18, "along c": 1.92}, "birefringence_at_long_wavelengths": 0.494, "birefringence_at_589_nm": 0.612, "abbe_number": 14, "onset_of_direct_absorption_at_1_per_μm_eV": 3.49, "onset_above_band_gap_eV": 0.9, "onset_of_direct_absorption_at_10_per_μm_eV": 3.9, "direct_absorption_at_589_nm_per_μm": 0, "efficiency_of_an_ideal_solar_cell_0.5_μm_thick_by_direct_absorption_percent": 1.4}, "ground_state": {"method": "r²SCAN", "program": "dft", "energy_above_hull_meV_per_atom": 0, "magnetic_order": "none"}, "notes_on_the_results": {"notes": ["The shift to HSE06's gap, of 1.73 eV, is probably set by d or f levels. It would then be false for the other transitions, and this spectrum far from the real one.", "Every transition is moved up by 1.73 eV, which makes the least direct gap 3.05 eV, as in HSE06. The band gap in HSE06 is 2.59 eV, and without phonons nothing is absorbed between the two.", "The transition across r²SCAN's least direct gap, at a point near k = (0.23, 0.5, 0), is forbidden or nearly so: its Kane energy 2|p|²/m is under 0.01 eV. The first transition at that point whose mean Kane energy is 1 eV or more lies 1.43 eV higher.", "Direct absorption that is under 1 per μm, but can still matter in a thick piece, begins at the least direct gap of 3.05 eV.", "Some polarisation reaches 1 per μm at 3.48 eV, and at 3.67 eV all of them do, a spread of 0.19 eV. By axis, it is first reached at 3.48 eV along a, 3.67 eV along b and 3.48 eV along c.", "Up to 10 eV, the mean ε₂, smoothed by 0.1 eV, has peaks of 8.5 at 4.5 eV, 3.9 at 5.7 eV and 4.9 at 6.8 eV.", "Sunlight (AM1.5G) offers 5.2 mA/cm² above the band gap of 2.59 eV, of which a film 500 nm thick on a mirror, with no reflection at its front, absorbs 0.7 by direct transitions. With only the radiative loss of a perfect absorber with that gap, a film's efficiency would be 1.4%. With so indirect a gap a real film also absorbs with a phonon's help, as silicon does, and could be far more efficient. That is as uncertain as the absorption near the edge.", "The shift exceeds the gap that it corrects, so the strength of the absorption near the edge is uncertain.", "The remaining notes are on the crystal's structure and ground state.", "At its size, the gap in r²SCAN is typically 20 to 40% too narrow, by our tests, and can be under half the real one."], "on_the_method": {"known_error": "In our test on pyrite, in which so large a shift was set by d levels, this method put the edge of absorption over 1 eV too high."}}, "run_times": {"this_property": ["HSE06 single point with band energies (5 atoms, 135 k-points, bands at 7 k-points): 15 s on 16 vCPUs (Intel Xeon).", "r²SCAN single point with independent-particle optics (5 atoms, 288 k-points, 144-point k-mesh for the optics, 51 bands, k·p interpolation between the k-points): 49 s on 4 vCPUs (Intel Xeon).", "r²SCAN single point with independent-particle optics (5 atoms, 288 k-points, 1 k-point for the optics, 13 empty bands): 12 s on 4 vCPUs (Intel Xeon).", "Together these used 8.1 vCPU-minutes."]}}